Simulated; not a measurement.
{"material": "LaCu₂ on 6H-SiC(0001)", "family": "contacts to silicon carbide", "design": {"semiconductor": "6H-SiC", "face": "(0001)", "contact": "LaCu2"}, "name": "LaCu₂ on 6H-SiC(0001)", "semiconductor": "6H-SiC", "semiconductor_face": "(0001)", "contact": "LaCu2", "contact_structure": "relaxed from COD 1524225", "contact_space_group": "P6/mmm", "spin": "none, so any magnetic order is left out", "terminating_element": null, "segregated_element": null, "method": "Periodic cells of alternating semiconductor and contact, each with two interfaces and its own orientation of the contact, which takes the strain. The learned potential PET-MAD chose each cell's endings and arrangement. Our DFT code then relaxed all but the semiconductor's middle in r²SCAN (PAW, 480 eV). A barrier joins r²SCAN's Fermi level to the bulk's HSE06 band edges through the electrostatic potential in that middle, with spin–orbit coupling in the valence edge. It is the named face's, and the interface energy is the mean of that face's and the opposite one's. The interface energy is against the bulk semiconductor and the strained contact, whose strain energy is the learned potential's, at the chemical potentials given, which are in the middle of any range that is left free, and against the pure element for any added atoms. That with no reservoir has each cell at the potentials that favour it least, of those that the two crystals allow. A relaxation has settled once its forces are under 0.12 eV/Å and the next step promises under 0.03 eV, or once they are under 0.35 eV/Å and two steps have gained under 0.03 eV.", "check_against_measurements": {"summary": "This method failed its comparison with measurements on such contacts. Against 8 published barriers of cleanly laid or reacted contacts on bare 6H-SiC, it was 0.39 eV off (root mean square), and 0.18 eV too high on average. Seven more, on oxygen-covered 3C-SiC, were 0.71 eV too low. Over all 15, the difference between two contacts was 0.51 eV off, which is worse than the 0.41 eV of predicting none, and had the right sign in only 12 of 23 pairs that differ by 0.2 eV or more. Most compounds, and interface energies, are unchecked. The calculated gaps are 0.11 to 0.14 eV under the measured ones in Hara's thesis (Kyoto University). So these values are this method's, and aren't known to be a real contact's.", "properties": {}}, "notes": ["on this polar face the barrier is rough, as the potential's slope in the semiconductor's middle is followed in a straight line to the face", "every interface is clean and at 0 K; the search lets the outer 3 to 4 Å of each crystal mix, which for a reactive metal can take up most or all of the contact, as that may be only 11 Å thick", "the search is short and can miss the lowest arrangement, and the barriers have no image lowering or band bending", "the k-mesh is shifted to leave out the zone's centre, so states at a band's very edge aren't sampled; a negative barrier means that the Fermi level lies in the band, and its size is rough", "VASP supplied the band edges' small steps from the k-mesh to the true extrema, and the spin–orbit shift", "the search could add or remove outer atoms, so the element that meets the contact needn't be the one that usually ends this face"], "electron_barrier_eV": 1.11, "hole_barrier_eV": 1.8, "hse06_band_gap_eV": 2.91, "interface_energy_J_per_m2": 1.27, "interface_energy_with_no_reservoir_J_per_m2": 1.53, "values_are": "means over the cells", "cells_without_a_result": 0, "barrier_standard_error_eV": 0.16, "barrier_standard_error_is": "from the 0.27 eV by which such a contact's cells usually scatter", "chemical_potentials_against_the_elements_eV": {"Si": -0.36, "C": -0.36, "La": -0.3, "Cu": -0.15}, "cells": [{"contact_face": "(10-11)", "contact_strains_percent": [-0.7, -4.6], "area_angstrom2": 65.6, "formula": "C72Cu24La15Si75", "electron_barrier_eV": 0.93, "hole_barrier_eV": 1.98, "interface_energy_J_per_m2": 1.33, "rough_electron_barrier_at_the_opposite_face_eV": 1.83, "k_mesh": [4, 4, 1], "largest_force_eV_per_angstrom": 0.095, "relaxation_settled": true, "thickest_mixed_layer_angstrom": 0.7, "contact_atoms": 39, "contact_atoms_over_3.6_angstrom_from_the_semiconductors": 20, "structure_from_the_learned_potential": {"lattice_angstrom": [[-1.538, 7.993, 0.0], [-7.692, -2.664, 0.0], [0.765, 0.15, 36.187]], "species": ["Cu", "Cu", "Cu", "La", "La", "La", "Cu", "Cu", "Cu", "La", "La", "Cu", "La", "Si", "Cu", "Cu", "C", "C", "C", "C", "C", "C", "C", "C", "Si", "Si", "Si", "Si", "Si", "Si", "Si", "Si", "C", "C", "C", "C", "C", "C", "C", "C", "Si", "Si", "Si", "Si", "Si", "Si", "Si", "Si", "C", "C", "C", "C", "C", "C", "C", "C", "Si", "Si", "Si", "Si", "Si", "Si", "Si", "Si", "C", "C", "C", "C", "C", "C", "C", "C", "Si", "Si", "Si", "Si", "Si", "Si", "Si", "Si", "C", "C", "C", "C", "C", "C", "C", "C", "Si", "Si", "Si", "Si", "Si", "Si", "Si", "Si", "C", "C", "C", "C", "C", "C", "C", "C", "Si", "Si", "Si", "Si", "Si", "Si", "Si", "Si", "C", "C", "C", "C", "C", "C", "C", "C", "Si", "Si", "Si", "Si", "Si", "Si", "Si", "Si", "C", "C", "C", "C", "C", "C", "C", "C", "Si", "Si", "Si", "Si", "Si", "Si", "Si", "Si", "C", "C", "C", "C", "C", "C", "C", "C", "Si", "Si", "Si", "Si", "Si", "Si", "Si", "Si", "Cu", "Si", "Cu", "La", "La", "La", "Cu", "Si", "Cu", "Cu", "Cu", "La", "La", "La", "Cu", "Cu", "Cu", "Cu", "Cu", "Cu", "La", "La", "La", "Cu", "Cu", "Cu"], "cartesian_positions_angstrom": [[-5.815, 5.646, -15.589], [-2.171, 1.214, -15.611], [-7.832, 2.183, -15.584], [-6.839, -0.686, -15.156], [-4.841, 2.716, -15.061], [-2.88, 6.247, -14.968], [-4.008, -0.112, -14.572], [-7.768, 4.47, -14.564], [-1.858, 3.465, -14.526], [-6.011, 5.657, -12.415], [-2.206, 1.305, -12.59], [-5.008, 0.626, -12.407], [-7.816, 2.37, -12.365], [-3.297, 4.023, -12.538], [-8.894, 5.217, -11.942], [-3.062, 6.217, -11.892], [-3.072, 3.538, -10.53], [-4.598, 0.89, -10.444], [-7.712, 0.887, -10.386], [-6.154, -1.791, -10.39], [-1.547, 6.233, -10.363], [-6.185, 3.57, -10.46], [-4.577, 6.24, -10.357], [-1.518, 0.884, -10.254], [-1.556, 4.423, -9.775], [-3.089, 1.772, -9.759], [-3.076, 7.133, -9.684], [-4.634, 4.422, -9.833], [-6.145, 1.784, -9.828], [-7.679, 4.448, -9.752], [-7.672, -0.867, -9.791], [-4.613, -0.858, -9.782], [-1.557, 4.441, -7.878], [-3.08, 1.786, -7.868], [-6.14, 1.776, -7.899], [-4.616, 4.437, -7.912], [-7.69, 4.421, -7.859], [-3.075, 7.102, -7.818], [-4.616, -0.887, -7.878], [-7.681, -0.891, -7.862], [-7.686, 2.645, -7.258], [-1.526, 2.664, -7.251], [-3.082, 0.001, -7.234], [-3.09, 5.32, -7.236], [-6.153, 5.324, -7.258], [-4.621, 2.674, -7.258], [-7.679, -2.664, -7.23], [-6.157, 0.003, -7.249], [-6.15, 0.003, -5.346], [-7.694, 2.646, -5.353], [-3.079, 0.009, -5.337], [-4.615, 2.665, -5.357], [-6.153, 5.331, -5.351], [0.009, -0.003, -5.335], [-1.535, 2.662, -5.351], [-3.084, 5.324, -5.338], [-7.688, -0.89, -4.724], [-1.545, 4.436, -4.724], [-4.614, -0.886, -4.724], [-6.147, 1.775, -4.725], [-7.687, 4.428, -4.727], [-3.075, 7.106, -4.724], [-3.077, 1.785, -4.723], [-4.62, 4.436, -4.723], [-7.692, -0.888, -2.831], [-1.538, 4.441, -2.831], [-4.615, -0.888, -2.831], [-6.153, 1.776, -2.831], [-7.692, 4.441, -2.831], [-3.077, 7.105, -2.831], [-3.077, 1.776, -2.831], [-4.615, 4.441, -2.831], [-1.538, 0.888, -2.204], [-3.077, 3.553, -2.204], [-6.153, -1.776, -2.204], [-7.692, 0.888, -2.204], [-1.538, 6.217, -2.204], [-4.615, 6.217, -2.204], [-4.615, 0.888, -2.204], [-6.153, 3.553, -2.204], [-1.538, 0.888, -0.317], [-3.077, 3.553, -0.317], [-6.153, -1.776, -0.317], [-7.692, 0.888, -0.317], [-1.538, 6.217, -0.317], [-4.615, 6.217, -0.317], [-4.615, 0.888, -0.317], [-6.153, 3.553, -0.317], [-6.153, 0.0, 0.314], [-7.692, 2.664, 0.314], [-3.077, 0.0, 0.314], [-4.615, 2.664, 0.314], [-6.153, 5.329, 0.314], [0.0, 0.0, 0.314], [-1.538, 2.664, 0.314], [-3.077, 5.329, 0.314], [-6.153, 0.0, 2.206], [-7.692, 2.664, 2.206], [-3.077, 0.0, 2.206], [-4.615, 2.664, 2.206], [-6.153, 5.329, 2.206], [0.0, 0.0, 2.206], [-1.538, 2.664, 2.206], [-3.077, 5.329, 2.206], [-1.538, 0.888, 2.831], [-3.077, 3.553, 2.831], [-6.153, -1.776, 2.831], [-7.692, 0.888, 2.831], [-1.538, 6.217, 2.831], [-4.615, 6.217, 2.831], [-4.615, 0.888, 2.831], [-6.153, 3.553, 2.831], [-1.538, 0.876, 4.713], [-3.079, 3.562, 4.728], [-6.149, -1.78, 4.728], [-7.694, 0.886, 4.724], [-1.538, 6.209, 4.734], [-4.613, 6.225, 4.715], [-4.613, 0.892, 4.723], [-6.156, 3.562, 4.723], [-7.701, -0.898, 5.336], [-1.534, 4.434, 5.367], [-4.612, -0.889, 5.345], [-6.161, 1.785, 5.332], [-7.694, 4.438, 5.367], [-3.071, 7.101, 5.35], [-3.066, 1.779, 5.332], [-4.619, 4.457, 5.338], [-6.176, 1.786, 7.216], [-4.613, -0.885, 7.235], [-3.081, 1.782, 7.216], [-4.618, 4.467, 7.223], [-7.715, -0.908, 7.222], [-3.061, 7.106, 7.24], [-1.546, 4.43, 7.283], [-7.685, 4.435, 7.292], [-6.178, -0.004, 7.794], [-4.628, 2.684, 7.793], [-3.062, 0.0, 7.829], [-3.083, 5.34, 7.877], [-1.544, 2.641, 7.89], [-6.147, 5.343, 7.895], [-9.228, 5.328, 7.909], [-7.7, 2.658, 7.923], [-6.184, 0.003, 9.636], [-4.642, 2.702, 9.645], [-3.058, -0.012, 9.711], [-3.079, 5.348, 9.772], [-9.215, 5.338, 9.826], [-1.558, 2.612, 9.836], [-6.14, 5.362, 9.854], [-7.685, 2.648, 9.902], [-3.199, 1.741, 10.299], [-4.645, -0.771, 10.303], [-6.082, 1.731, 10.324], [-4.595, 4.407, 10.436], [-1.586, 4.391, 10.442], [-3.068, 7.122, 10.474], [-7.631, -0.871, 10.48], [-7.683, 4.48, 10.515], [-2.988, 4.819, 12.287], [-4.895, 1.038, 12.339], [-6.87, -0.33, 12.827], [-7.678, 2.618, 12.952], [-1.984, 1.924, 12.973], [-5.812, 6.041, 12.988], [-4.72, 3.328, 13.069], [-2.724, 6.986, 13.042], [-2.537, -0.34, 14.966], [-8.015, 0.466, 15.11], [-6.049, 4.017, 15.154], [-5.144, 1.165, 15.504], [-3.133, 4.797, 15.548], [-7.28, -2.414, 15.611], [-2.224, 1.864, 16.072], [-5.827, 6.299, 16.082], [-7.858, 2.692, 16.148], [-3.745, 2.741, 17.82], [-1.692, 6.243, 17.908], [-5.81, -0.813, 17.851], [-0.805, 3.37, 18.397], [-6.448, 4.294, 18.37], [-2.83, -0.171, 18.308], [-3.499, 4.927, 18.86], [-7.558, -2.197, 18.878], [-5.562, 1.439, 18.788]]}, "structure_relaxed_in_r2scan": {"lattice_angstrom": [[-1.538, 7.993, 0.0], [-7.692, -2.664, 0.0], [0.768, 0.233, 36.25]], "species": ["Cu", "Cu", "Cu", "La", "La", "La", "Cu", "Cu", "Cu", "La", "La", "Cu", "La", "Si", "Cu", "Cu", "C", "C", "C", "C", "C", "C", "C", "C", "Si", "Si", "Si", "Si", "Si", "Si", "Si", "Si", "C", "C", "C", "C", "C", "C", "C", "C", "Si", "Si", "Si", "Si", "Si", "Si", "Si", "Si", "C", "C", "C", "C", "C", "C", "C", "C", "Si", "Si", "Si", "Si", "Si", "Si", "Si", "Si", "C", "C", "C", "C", "C", "C", "C", "C", "Si", "Si", "Si", "Si", "Si", "Si", "Si", "Si", "C", "C", "C", "C", "C", "C", "C", "C", "Si", "Si", "Si", "Si", "Si", "Si", "Si", "Si", "C", "C", "C", "C", "C", "C", "C", "C", "Si", "Si", "Si", "Si", "Si", "Si", "Si", "Si", "C", "C", "C", "C", "C", "C", "C", "C", "Si", "Si", "Si", "Si", "Si", "Si", "Si", "Si", "C", "C", "C", "C", "C", "C", "C", "C", "Si", "Si", "Si", "Si", "Si", "Si", "Si", "Si", "C", "C", "C", "C", "C", "C", "C", "C", "Si", "Si", "Si", "Si", "Si", "Si", "Si", "Si", "Cu", "Si", "Cu", "La", "La", "La", "Cu", "Si", "Cu", "Cu", "Cu", "La", "La", "La", "Cu", "Cu", "Cu", "Cu", "Cu", "Cu", "La", "La", "La", "Cu", "Cu", "Cu"], "cartesian_positions_angstrom": [[-5.818, 5.59, -15.626], [-2.242, 1.119, -15.613], [-7.864, 2.052, -15.584], [-7.012, -0.803, -15.0], [-4.894, 2.68, -15.098], [-2.894, 6.181, -15.002], [-4.183, -0.186, -14.614], [-7.714, 4.355, -14.657], [-1.901, 3.35, -14.458], [-5.998, 5.56, -12.364], [-2.512, 1.086, -12.537], [-5.244, 0.573, -12.37], [-7.805, 2.419, -12.307], [-3.223, 3.945, -12.495], [-8.978, 5.349, -11.957], [-2.984, 6.17, -11.963], [-3.058, 3.543, -10.488], [-4.589, 0.903, -10.438], [-7.672, 0.918, -10.364], [-6.152, -1.784, -10.413], [-1.539, 6.229, -10.349], [-6.169, 3.592, -10.437], [-4.559, 6.256, -10.392], [-1.486, 0.892, -10.31], [-1.535, 4.427, -9.751], [-3.068, 1.782, -9.753], [-3.053, 7.141, -9.692], [-4.608, 4.43, -9.808], [-6.114, 1.805, -9.798], [-7.68, 4.458, -9.74], [-7.659, -0.845, -9.797], [-4.604, -0.843, -9.795], [-1.542, 4.444, -7.862], [-3.072, 1.793, -7.87], [-6.135, 1.793, -7.882], [-4.6, 4.448, -7.894], [-7.686, 4.447, -7.85], [-3.066, 7.114, -7.821], [-4.608, -0.883, -7.888], [-7.672, -0.875, -7.869], [-7.681, 2.668, -7.247], [-1.518, 2.666, -7.242], [-3.074, 0.006, -7.24], [-3.073, 5.336, -7.232], [-6.143, 5.335, -7.253], [-4.612, 2.679, -7.244], [-7.678, -2.645, -7.228], [-6.146, 0.012, -7.251], [-6.145, 0.007, -5.347], [-7.688, 2.665, -5.346], [-3.076, 0.008, -5.344], [-4.611, 2.673, -5.345], [-6.144, 5.335, -5.35], [0.008, 0.007, -5.333], [-1.534, 2.667, -5.344], [-3.074, 5.33, -5.338], [-7.684, -0.883, -4.722], [-1.535, 4.442, -4.722], [-4.612, -0.883, -4.723], [-6.149, 1.78, -4.724], [-7.685, 4.444, -4.724], [-3.072, 7.11, -4.723], [-3.074, 1.782, -4.722], [-4.612, 4.446, -4.72], [-7.692, -0.888, -2.831], [-1.538, 4.441, -2.831], [-4.615, -0.888, -2.831], [-6.153, 1.776, -2.831], [-7.692, 4.441, -2.831], [-3.077, 7.105, -2.831], [-3.077, 1.776, -2.831], [-4.615, 4.441, -2.831], [-1.538, 0.888, -2.204], [-3.077, 3.553, -2.204], [-6.153, -1.776, -2.204], [-7.692, 0.888, -2.204], [-1.538, 6.217, -2.204], [-4.615, 6.217, -2.204], [-4.615, 0.888, -2.204], [-6.153, 3.553, -2.204], [-1.538, 0.888, -0.317], [-3.077, 3.553, -0.317], [-6.153, -1.776, -0.317], [-7.692, 0.888, -0.317], [-1.538, 6.217, -0.317], [-4.615, 6.217, -0.317], [-4.615, 0.888, -0.317], [-6.153, 3.553, -0.317], [-6.153, 0.0, 0.314], [-7.692, 2.664, 0.314], [-3.077, 0.0, 0.314], [-4.615, 2.664, 0.314], [-6.153, 5.329, 0.314], [0.0, 0.0, 0.314], [-1.538, 2.664, 0.314], [-3.077, 5.329, 0.314], [-6.153, 0.0, 2.206], [-7.692, 2.664, 2.206], [-3.077, 0.0, 2.206], [-4.615, 2.664, 2.206], [-6.153, 5.329, 2.206], [0.0, 0.0, 2.206], [-1.538, 2.664, 2.206], [-3.077, 5.329, 2.206], [-1.538, 0.888, 2.831], [-3.077, 3.553, 2.831], [-6.153, -1.776, 2.831], [-7.692, 0.888, 2.831], [-1.538, 6.217, 2.831], [-4.615, 6.217, 2.831], [-4.615, 0.888, 2.831], [-6.153, 3.553, 2.831], [-1.542, 0.885, 4.713], [-3.076, 3.558, 4.728], [-6.156, -1.781, 4.729], [-7.697, 0.885, 4.722], [-1.531, 6.214, 4.734], [-4.61, 6.224, 4.715], [-4.62, 0.891, 4.722], [-6.155, 3.56, 4.722], [-7.703, -0.895, 5.341], [-1.534, 4.438, 5.364], [-4.613, -0.891, 5.336], [-6.165, 1.784, 5.334], [-7.688, 4.44, 5.37], [-3.068, 7.105, 5.343], [-3.076, 1.777, 5.335], [-4.618, 4.455, 5.339], [-6.171, 1.79, 7.216], [-4.614, -0.89, 7.222], [-3.08, 1.777, 7.221], [-4.618, 4.466, 7.227], [-7.71, -0.9, 7.227], [-3.059, 7.106, 7.232], [-1.534, 4.434, 7.282], [-7.683, 4.439, 7.293], [-6.172, 0.001, 7.794], [-4.626, 2.685, 7.801], [-3.063, -0.008, 7.83], [-3.08, 5.338, 7.871], [-1.547, 2.643, 7.889], [-6.145, 5.344, 7.906], [-9.225, 5.333, 7.907], [-7.691, 2.663, 7.928], [-6.188, 0.006, 9.634], [-4.644, 2.704, 9.651], [-3.057, -0.01, 9.714], [-3.085, 5.353, 9.766], [-9.216, 5.342, 9.819], [-1.569, 2.618, 9.83], [-6.139, 5.365, 9.862], [-7.688, 2.648, 9.908], [-3.205, 1.747, 10.308], [-4.65, -0.769, 10.308], [-6.08, 1.728, 10.328], [-4.594, 4.406, 10.451], [-1.596, 4.394, 10.43], [-3.06, 7.129, 10.468], [-7.64, -0.866, 10.48], [-7.685, 4.482, 10.54], [-2.953, 4.799, 12.3], [-4.856, 1.002, 12.331], [-6.852, -0.38, 12.797], [-7.63, 2.57, 12.947], [-1.959, 1.903, 12.985], [-5.864, 5.974, 12.975], [-4.665, 3.309, 13.054], [-2.682, 6.985, 12.995], [-2.566, -0.353, 14.909], [-8.038, 0.467, 15.147], [-6.006, 4.002, 15.176], [-5.152, 1.137, 15.5], [-3.077, 4.83, 15.535], [-7.299, -2.441, 15.629], [-2.245, 1.855, 16.076], [-5.833, 6.27, 16.096], [-7.837, 2.703, 16.153], [-3.779, 2.743, 17.821], [-1.671, 6.252, 17.959], [-5.806, -0.842, 17.898], [-0.805, 3.359, 18.414], [-6.439, 4.289, 18.419], [-2.861, -0.164, 18.349], [-3.503, 4.934, 18.887], [-7.563, -2.199, 18.983], [-5.55, 1.377, 18.904]]}}, {"contact_face": "(0001)", "contact_strains_percent": [-5.4, -5.4], "area_angstrom2": 57.4, "formula": "C63Cu24La16Si63", "electron_barrier_eV": 1.24, "hole_barrier_eV": 1.67, "interface_energy_J_per_m2": 1.12, "rough_electron_barrier_at_the_opposite_face_eV": 1.88, "k_mesh": [4, 4, 1], "largest_force_eV_per_angstrom": 0.054, "relaxation_settled": true, "thickest_mixed_layer_angstrom": 0.0, "contact_atoms": 40, "contact_atoms_over_3.6_angstrom_from_the_semiconductors": 32, "structure_from_the_learned_potential": {"lattice_angstrom": [[-1.538, 7.993, 0.0], [-6.153, -5.329, 0.0], [-3.059, 1.798, 37.989]], "species": ["Cu", "Cu", "Cu", "Cu", "Cu", "Cu", "Cu", "Cu", "La", "La", "La", "La", "C", "C", "C", "C", "C", "C", "C", "Si", "Si", "Si", "Si", "Si", "Si", "Si", "C", "C", "C", "C", "C", "C", "C", "Si", "Si", "Si", "Si", "Si", "Si", "Si", "C", "C", "C", "C", "C", "C", "C", "Si", "Si", "Si", "Si", "Si", "Si", "Si", "C", "C", "C", "C", "C", "C", "C", "Si", "Si", "Si", "Si", "Si", "Si", "Si", "C", "C", "C", "C", "C", "C", "C", "Si", "Si", "Si", "Si", "Si", "Si", "Si", "C", "C", "C", "C", "C", "C", "C", "Si", "Si", "Si", "Si", "Si", "Si", "Si", "C", "C", "C", "C", "C", "C", "C", "Si", "Si", "Si", "Si", "Si", "Si", "Si", "C", "C", "C", "C", "C", "C", "C", "Si", "Si", "Si", "Si", "Si", "Si", "Si", "C", "C", "C", "C", "C", "C", "C", "Si", "Si", "Si", "Si", "Si", "Si", "Si", "La", "La", "La", "La", "Cu", "Cu", "Cu", "Cu", "Cu", "Cu", "Cu", "Cu", "La", "La", "La", "La", "Cu", "Cu", "Cu", "Cu", "Cu", "Cu", "Cu", "Cu", "La", "La", "La", "La"], "cartesian_positions_angstrom": [[-1.557, 6.227, -14.664], [-2.316, 4.001, -14.659], [-1.569, 0.004, -14.658], [-5.403, 1.352, -14.654], [-4.656, 3.559, -14.596], [-0.777, 2.25, -14.595], [-3.852, -0.456, -14.594], [-4.635, -2.657, -14.488], [-3.097, 1.791, -12.571], [-3.693, 5.528, -12.44], [-6.036, -0.601, -12.437], [-5.713, -4.895, -12.433], [-1.54, 6.217, -10.525], [-3.108, 3.547, -10.436], [-1.529, 0.915, -10.435], [-4.598, 0.864, -10.436], [-6.147, -1.777, -10.326], [-6.157, 3.562, -10.327], [-3.082, -1.784, -10.321], [-6.131, 1.752, -9.819], [-1.574, 4.432, -9.815], [-1.529, -0.857, -9.814], [-4.584, -0.894, -9.746], [-4.635, 4.414, -9.744], [-6.166, -3.522, -9.744], [-3.078, 1.774, -9.732], [-6.159, 1.764, -7.893], [-1.549, 4.45, -7.892], [-1.528, -0.887, -7.891], [-3.078, 1.776, -7.851], [-6.16, -3.555, -7.845], [-4.615, -0.883, -7.846], [-4.613, 4.436, -7.844], [-6.161, -0.001, -7.251], [-7.689, 2.659, -7.25], [-3.077, 5.333, -7.249], [-1.539, 2.676, -7.24], [-4.628, 2.658, -7.24], [-3.068, -0.007, -7.24], [-4.617, -2.665, -7.231], [-4.616, -2.665, -5.336], [-6.158, -0.001, -5.348], [-3.073, -0.001, -5.342], [-4.62, 2.66, -5.343], [0.001, -0.003, -5.347], [-1.542, 2.669, -5.343], [-3.077, 5.332, -5.346], [-6.155, -3.554, -4.726], [-1.54, 4.443, -4.724], [-4.617, -0.888, -4.726], [-6.156, 1.774, -4.724], [-1.536, -0.888, -4.724], [-3.078, 1.776, -4.725], [-4.615, 4.44, -4.726], [-6.153, -3.553, -2.831], [-1.538, 4.441, -2.831], [-4.615, -0.888, -2.831], [-6.153, 1.776, -2.831], [-1.538, -0.888, -2.831], [-3.077, 1.776, -2.831], [-4.615, 4.441, -2.831], [-1.538, 0.888, -2.204], [-3.077, 3.553, -2.204], [-6.153, -1.776, -2.204], [-1.538, 6.217, -2.204], [-3.077, -1.776, -2.204], [-4.615, 0.888, -2.204], [-6.153, 3.553, -2.204], [-1.538, 0.888, -0.317], [-3.077, 3.553, -0.317], [-6.153, -1.776, -0.317], [-1.538, 6.217, -0.317], [-3.077, -1.776, -0.317], [-4.615, 0.888, -0.317], [-6.153, 3.553, -0.317], [-4.615, -2.664, 0.314], [-6.153, 0.0, 0.314], [-3.077, 0.0, 0.314], [-4.615, 2.664, 0.314], [0.0, 0.0, 0.314], [-1.538, 2.664, 0.314], [-3.077, 5.329, 0.314], [-4.615, -2.664, 2.206], [-6.153, 0.0, 2.206], [-3.077, 0.0, 2.206], [-4.615, 2.664, 2.206], [0.0, 0.0, 2.206], [-1.538, 2.664, 2.206], [-3.077, 5.329, 2.206], [-1.538, 0.888, 2.831], [-3.077, 3.553, 2.831], [-6.153, -1.776, 2.831], [-1.538, 6.217, 2.831], [-3.077, -1.776, 2.831], [-4.615, 0.888, 2.831], [-6.153, 3.553, 2.831], [-1.539, 0.887, 4.72], [-3.073, 3.559, 4.723], [-6.159, -1.776, 4.723], [-1.535, 6.212, 4.723], [-3.079, -1.775, 4.72], [-4.613, 0.89, 4.72], [-6.153, 3.554, 4.729], [-6.159, -3.55, 5.349], [-1.538, 4.441, 5.366], [-4.623, -0.888, 5.34], [-6.152, 1.771, 5.349], [-1.534, -0.894, 5.339], [-3.074, 1.784, 5.34], [-4.611, 4.445, 5.349], [-1.528, -0.894, 7.225], [-3.076, 1.789, 7.227], [-4.625, -0.893, 7.227], [-6.165, -3.545, 7.241], [-6.153, 1.765, 7.241], [-4.606, 4.449, 7.24], [-1.538, 4.443, 7.282], [-3.076, 0.001, 7.799], [-7.684, 2.672, 7.853], [-4.624, 2.67, 7.854], [-4.615, -2.673, 7.855], [-3.076, 5.341, 7.904], [-1.549, 2.663, 7.905], [-6.144, -0.004, 7.906], [-3.08, 0.001, 9.652], [-6.135, -5.302, 9.735], [-4.649, 2.672, 9.737], [-4.606, -2.696, 9.74], [-3.072, 5.366, 9.85], [-1.578, 2.654, 9.852], [-6.127, -0.021, 9.853], [-1.54, -0.779, 10.349], [-3.174, 1.722, 10.355], [-4.522, -0.943, 10.356], [-6.143, -3.545, 10.445], [-6.169, 1.789, 10.452], [-4.615, 4.426, 10.453], [-1.54, 4.444, 10.51], [-5.529, -0.201, 13.022], [-2.055, 2.265, 13.023], [-3.198, 6.002, 13.026], [-6.167, 3.582, 13.18], [-3.079, 0.023, 14.999], [-4.595, 1.802, 15.094], [-0.782, 0.446, 15.096], [-6.933, 1.356, 15.112], [-3.863, -2.178, 15.101], [-3.846, 4.012, 15.116], [-1.541, 4.463, 15.115], [-6.151, -2.636, 15.142], [-5.378, -0.413, 17.18], [-2.313, 2.229, 17.181], [-6.156, 3.572, 17.216], [-3.092, 6.243, 17.18], [-4.614, 1.8, 19.257], [-1.542, 4.467, 19.229], [-3.848, -2.189, 19.252], [-0.777, 0.469, 19.253], [-3.078, 0.026, 19.266], [-6.158, -2.636, 19.242], [-3.845, 4.024, 19.245], [-6.925, 1.355, 19.245], [-5.407, -0.422, 21.332], [-2.307, 2.265, 21.333], [-6.159, 3.581, 21.302], [-3.068, 6.232, 21.333]]}, "structure_relaxed_in_r2scan": {"lattice_angstrom": [[-1.538, 7.993, 0.0], [-6.153, -5.329, 0.0], [-3.054, 1.813, 38.086]], "species": ["Cu", "Cu", "Cu", "Cu", "Cu", "Cu", "Cu", "Cu", "La", "La", "La", "La", "C", "C", "C", "C", "C", "C", "C", "Si", "Si", "Si", "Si", "Si", "Si", "Si", "C", "C", "C", "C", "C", "C", "C", "Si", "Si", "Si", "Si", "Si", "Si", "Si", "C", "C", "C", "C", "C", "C", "C", "Si", "Si", "Si", "Si", "Si", "Si", "Si", "C", "C", "C", "C", "C", "C", "C", "Si", "Si", "Si", "Si", "Si", "Si", "Si", "C", "C", "C", "C", "C", "C", "C", "Si", "Si", "Si", "Si", "Si", "Si", "Si", "C", "C", "C", "C", "C", "C", "C", "Si", "Si", "Si", "Si", "Si", "Si", "Si", "C", "C", "C", "C", "C", "C", "C", "Si", "Si", "Si", "Si", "Si", "Si", "Si", "C", "C", "C", "C", "C", "C", "C", "Si", "Si", "Si", "Si", "Si", "Si", "Si", "C", "C", "C", "C", "C", "C", "C", "Si", "Si", "Si", "Si", "Si", "Si", "Si", "La", "La", "La", "La", "Cu", "Cu", "Cu", "Cu", "Cu", "Cu", "Cu", "Cu", "La", "La", "La", "La", "Cu", "Cu", "Cu", "Cu", "Cu", "Cu", "Cu", "Cu", "La", "La", "La", "La"], "cartesian_positions_angstrom": [[-1.553, 6.214, -14.764], [-2.328, 3.998, -14.703], [-1.553, -0.0, -14.684], [-5.393, 1.32, -14.715], [-4.669, 3.537, -14.656], [-0.784, 2.257, -14.59], [-3.833, -0.487, -14.607], [-4.638, -2.67, -14.516], [-3.102, 1.776, -12.553], [-3.667, 5.498, -12.401], [-6.047, -0.584, -12.395], [-5.734, -4.929, -12.383], [-1.54, 6.217, -10.528], [-3.097, 3.548, -10.445], [-1.534, 0.911, -10.45], [-4.599, 0.876, -10.445], [-6.146, -1.775, -10.329], [-6.152, 3.561, -10.334], [-3.084, -1.781, -10.332], [-6.128, 1.756, -9.798], [-1.571, 4.432, -9.796], [-1.533, -0.856, -9.801], [-4.581, -0.889, -9.743], [-4.634, 4.414, -9.739], [-6.167, -3.518, -9.742], [-3.075, 1.778, -9.729], [-6.158, 1.767, -7.884], [-1.545, 4.452, -7.882], [-1.526, -0.885, -7.884], [-3.076, 1.778, -7.856], [-6.159, -3.554, -7.85], [-4.613, -0.881, -7.849], [-4.61, 4.438, -7.848], [-6.157, 0.0, -7.243], [-7.688, 2.662, -7.244], [-3.075, 5.335, -7.243], [-1.537, 2.675, -7.238], [-4.624, 2.662, -7.239], [-3.069, -0.005, -7.239], [-4.614, -2.663, -7.236], [-4.615, -2.664, -5.34], [-6.156, 0.0, -5.343], [-3.072, 0.0, -5.342], [-4.617, 2.661, -5.343], [0.002, -0.001, -5.344], [-1.54, 2.669, -5.342], [-3.076, 5.332, -5.343], [-6.153, -3.552, -4.723], [-1.539, 4.444, -4.72], [-4.615, -0.887, -4.723], [-6.155, 1.775, -4.72], [-1.536, -0.888, -4.72], [-3.076, 1.777, -4.722], [-4.614, 4.442, -4.723], [-6.153, -3.553, -2.831], [-1.538, 4.441, -2.831], [-4.615, -0.888, -2.831], [-6.153, 1.776, -2.831], [-1.538, -0.888, -2.831], [-3.077, 1.776, -2.831], [-4.615, 4.441, -2.831], [-1.538, 0.888, -2.204], [-3.077, 3.553, -2.204], [-6.153, -1.776, -2.204], [-1.538, 6.217, -2.204], [-3.077, -1.776, -2.204], [-4.615, 0.888, -2.204], [-6.153, 3.553, -2.204], [-1.538, 0.888, -0.317], [-3.077, 3.553, -0.317], [-6.153, -1.776, -0.317], [-1.538, 6.217, -0.317], [-3.077, -1.776, -0.317], [-4.615, 0.888, -0.317], [-6.153, 3.553, -0.317], [-4.615, -2.664, 0.314], [-6.153, 0.0, 0.314], [-3.077, 0.0, 0.314], [-4.615, 2.664, 0.314], [0.0, 0.0, 0.314], [-1.538, 2.664, 0.314], [-3.077, 5.329, 0.314], [-4.615, -2.664, 2.206], [-6.153, 0.0, 2.206], [-3.077, 0.0, 2.206], [-4.615, 2.664, 2.206], [0.0, 0.0, 2.206], [-1.538, 2.664, 2.206], [-3.077, 5.329, 2.206], [-1.538, 0.888, 2.831], [-3.077, 3.553, 2.831], [-6.153, -1.776, 2.831], [-1.538, 6.217, 2.831], [-3.077, -1.776, 2.831], [-4.615, 0.888, 2.831], [-6.153, 3.553, 2.831], [-1.539, 0.886, 4.718], [-3.072, 3.557, 4.722], [-6.159, -1.776, 4.722], [-1.536, 6.212, 4.722], [-3.078, -1.775, 4.718], [-4.613, 0.888, 4.718], [-6.154, 3.553, 4.73], [-6.16, -3.55, 5.347], [-1.538, 4.441, 5.366], [-4.621, -0.89, 5.339], [-6.152, 1.768, 5.346], [-1.534, -0.893, 5.34], [-3.074, 1.782, 5.338], [-4.609, 4.446, 5.346], [-1.528, -0.892, 7.225], [-3.078, 1.785, 7.223], [-4.622, -0.896, 7.224], [-6.166, -3.546, 7.239], [-6.153, 1.761, 7.235], [-4.602, 4.45, 7.236], [-1.537, 4.44, 7.288], [-3.076, -0.001, 7.803], [-7.68, 2.672, 7.85], [-4.627, 2.67, 7.844], [-4.613, -2.678, 7.851], [-3.074, 5.344, 7.906], [-1.554, 2.658, 7.906], [-6.139, -0.01, 7.905], [-3.077, -0.003, 9.655], [-6.128, -5.302, 9.733], [-4.653, 2.67, 9.721], [-4.602, -2.704, 9.732], [-3.063, 5.373, 9.849], [-1.588, 2.654, 9.851], [-6.117, -0.036, 9.848], [-1.53, -0.762, 10.361], [-3.198, 1.718, 10.356], [-4.505, -0.967, 10.37], [-6.152, -3.535, 10.436], [-6.166, 1.77, 10.436], [-4.6, 4.422, 10.44], [-1.536, 4.443, 10.501], [-5.54, -0.164, 12.969], [-2.026, 2.273, 12.954], [-3.196, 5.942, 12.966], [-6.167, 3.56, 13.054], [-3.076, 0.028, 14.992], [-4.587, 1.813, 15.112], [-0.778, 0.425, 15.043], [-6.924, 1.355, 15.162], [-3.891, -2.166, 15.065], [-3.87, 4.032, 15.16], [-1.552, 4.457, 15.199], [-6.166, -2.644, 15.132], [-5.364, -0.402, 17.192], [-2.307, 2.21, 17.19], [-6.17, 3.596, 17.192], [-3.109, 6.261, 17.184], [-4.618, 1.802, 19.255], [-1.542, 4.463, 19.183], [-3.853, -2.193, 19.274], [-0.774, 0.463, 19.293], [-3.077, 0.031, 19.312], [-6.161, -2.635, 19.265], [-3.851, 4.027, 19.224], [-6.924, 1.359, 19.232], [-5.402, -0.42, 21.318], [-2.31, 2.296, 21.325], [-6.156, 3.571, 21.314], [-3.043, 6.203, 21.327]]}}, {"contact_face": "(11-20)", "contact_strains_percent": [5.4, -5.4], "area_angstrom2": 57.4, "formula": "C63Cu24La14Si69", "electron_barrier_eV": 1.16, "hole_barrier_eV": 1.74, "interface_energy_J_per_m2": 1.37, "rough_electron_barrier_at_the_opposite_face_eV": 1.59, "k_mesh": [4, 4, 1], "largest_force_eV_per_angstrom": 0.099, "relaxation_settled": true, "thickest_mixed_layer_angstrom": 0.4, "contact_atoms": 38, "contact_atoms_over_3.6_angstrom_from_the_semiconductors": 22, "structure_from_the_learned_potential": {"lattice_angstrom": [[-1.538, 7.993, 0.0], [-6.153, -5.329, 0.0], [-1.047, -4.625, 38.523]], "species": ["La", "Cu", "Cu", "La", "Cu", "Cu", "Cu", "La", "La", "Si", "Si", "Si", "Si", "Si", "C", "C", "C", "C", "C", "C", "C", "Si", "Si", "Si", "Si", "Si", "Si", "Si", "C", "C", "C", "C", "C", "C", "C", "Si", "Si", "Si", "Si", "Si", "Si", "Si", "C", "C", "C", "C", "C", "C", "C", "Si", "Si", "Si", "Si", "Si", "Si", "Si", "C", "C", "C", "C", "C", "C", "C", "Si", "Si", "Si", "Si", "Si", "Si", "Si", "C", "C", "C", "C", "C", "C", "C", "Si", "Si", "Si", "Si", "Si", "Si", "Si", "C", "C", "C", "C", "C", "C", "C", "Si", "Si", "Si", "Si", "Si", "Si", "Si", "C", "C", "C", "C", "C", "C", "C", "Si", "Si", "Si", "Si", "Si", "Si", "Si", "C", "C", "C", "C", "C", "C", "C", "Si", "Si", "Si", "Si", "Si", "Si", "Si", "C", "C", "C", "C", "C", "C", "C", "Si", "Si", "Si", "Si", "Si", "Si", "Si", "Cu", "Cu", "Cu", "Si", "La", "La", "La", "Cu", "Cu", "La", "Cu", "Cu", "Cu", "Cu", "Cu", "Cu", "La", "La", "Cu", "Cu", "Cu", "Cu", "La", "La", "Cu", "Cu", "Cu", "Cu", "La", "La"], "cartesian_positions_angstrom": [[-6.387, 2.963, -15.372], [-2.028, 5.799, -15.121], [-1.418, 1.65, -14.938], [-5.49, -1.157, -14.924], [-2.87, -2.485, -14.985], [-3.827, 1.23, -14.781], [-1.941, -0.542, -13.863], [-3.21, 3.597, -13.036], [-7.025, 1.368, -12.536], [-4.027, 0.562, -12.392], [-4.669, -3.739, -12.386], [-3.194, -1.723, -12.261], [-1.57, 1.119, -12.239], [-6.391, -2.076, -12.194], [-4.607, 0.866, -10.484], [-6.167, 3.584, -10.475], [-3.078, 3.557, -10.399], [-3.074, -1.772, -10.365], [-1.523, 0.873, -10.353], [-6.186, -1.793, -10.33], [-1.53, 6.21, -10.282], [-3.076, 1.81, -9.801], [-4.586, 4.423, -9.796], [-4.63, -0.896, -9.775], [-6.136, 1.783, -9.762], [-1.583, 4.437, -9.757], [-1.522, -0.898, -9.753], [-6.155, -3.564, -9.728], [-3.082, 1.77, -7.887], [-4.623, 4.442, -7.885], [-4.622, -0.885, -7.882], [-6.132, 1.788, -7.878], [-1.546, -0.887, -7.86], [-6.149, -3.563, -7.853], [-1.544, 4.432, -7.855], [-6.159, -0.003, -7.246], [-3.083, 0.003, -7.243], [-4.613, -2.665, -7.242], [-4.602, 2.673, -7.241], [-1.544, 2.659, -7.238], [-3.081, 5.325, -7.238], [-7.692, 2.658, -7.235], [-4.616, -2.663, -5.346], [-6.153, 0.002, -5.348], [-3.081, 0.001, -5.345], [-4.614, 2.666, -5.345], [0.001, -0.004, -5.342], [-1.54, 2.66, -5.342], [-3.081, 5.328, -5.342], [-6.153, -3.554, -4.722], [-1.54, 4.44, -4.724], [-4.616, -0.887, -4.721], [-6.151, 1.776, -4.721], [-1.541, -0.89, -4.722], [-3.078, 1.776, -4.719], [-4.616, 4.441, -4.719], [-6.153, -3.553, -2.831], [-1.538, 4.441, -2.831], [-4.615, -0.888, -2.831], [-6.153, 1.776, -2.831], [-1.538, -0.888, -2.831], [-3.077, 1.776, -2.831], [-4.615, 4.441, -2.831], [-1.538, 0.888, -2.204], [-3.077, 3.553, -2.204], [-6.153, -1.776, -2.204], [-1.538, 6.217, -2.204], [-3.077, -1.776, -2.204], [-4.615, 0.888, -2.204], [-6.153, 3.553, -2.204], [-1.538, 0.888, -0.317], [-3.077, 3.553, -0.317], [-6.153, -1.776, -0.317], [-1.538, 6.217, -0.317], [-3.077, -1.776, -0.317], [-4.615, 0.888, -0.317], [-6.153, 3.553, -0.317], [-4.615, -2.664, 0.314], [-6.153, 0.0, 0.314], [-3.077, 0.0, 0.314], [-4.615, 2.664, 0.314], [0.0, 0.0, 0.314], [-1.538, 2.664, 0.314], [-3.077, 5.329, 0.314], [-4.615, -2.664, 2.206], [-6.153, 0.0, 2.206], [-3.077, 0.0, 2.206], [-4.615, 2.664, 2.206], [0.0, 0.0, 2.206], [-1.538, 2.664, 2.206], [-3.077, 5.329, 2.206], [-1.538, 0.888, 2.831], [-3.077, 3.553, 2.831], [-6.153, -1.776, 2.831], [-1.538, 6.217, 2.831], [-3.077, -1.776, 2.831], [-4.615, 0.888, 2.831], [-6.153, 3.553, 2.831], [-1.544, 0.893, 4.725], [-3.079, 3.548, 4.72], [-6.15, -1.778, 4.717], [-1.535, 6.22, 4.723], [-3.072, -1.78, 4.721], [-4.614, 0.892, 4.726], [-6.156, 3.556, 4.721], [-6.158, -3.552, 5.35], [-1.539, 4.435, 5.332], [-4.61, -0.888, 5.339], [-6.151, 1.786, 5.353], [-1.537, -0.883, 5.345], [-3.081, 1.778, 5.367], [-4.615, 4.433, 5.348], [-1.541, 4.432, 7.208], [-4.611, -0.887, 7.223], [-1.537, -0.88, 7.232], [-4.612, 4.429, 7.241], [-6.16, -3.552, 7.243], [-6.148, 1.796, 7.251], [-3.08, 1.778, 7.281], [-6.167, 0.004, 7.812], [-3.068, 5.332, 7.829], [-4.613, -2.668, 7.844], [-3.074, -0.009, 7.882], [-0.006, 0.004, 7.886], [-1.534, 2.672, 7.893], [-4.613, 2.67, 7.932], [-6.198, 0.011, 9.672], [-3.052, 5.34, 9.688], [-4.608, -2.666, 9.725], [-0.013, 0.002, 9.792], [-3.082, -0.023, 9.804], [-1.519, 2.672, 9.807], [-4.605, 2.677, 9.902], [-4.704, -0.879, 10.281], [-4.571, 4.542, 10.42], [-1.546, 4.472, 10.424], [-6.119, -3.554, 10.429], [-6.197, 1.732, 10.438], [-1.52, -0.923, 10.462], [-3.024, 1.738, 10.491], [-2.859, 5.322, 12.345], [-6.609, 0.42, 12.467], [-2.039, 1.523, 12.665], [-5.891, -3.444, 12.808], [-3.687, -0.976, 12.972], [-4.735, 2.859, 12.939], [-2.012, 7.512, 14.701], [-5.519, 0.672, 14.794], [-3.865, 5.112, 14.811], [-1.23, 3.669, 14.766], [-4.733, -3.274, 14.844], [-3.09, 1.209, 14.94], [-5.788, -3.503, 17.001], [-6.568, 0.52, 16.999], [-1.967, 1.374, 17.051], [-2.778, 5.39, 17.0], [-4.692, 2.952, 17.058], [-3.9, -1.069, 17.03], [-3.116, 1.144, 19.181], [-3.887, 5.193, 19.193], [-5.464, 0.691, 19.186], [-4.721, -3.256, 19.208], [-0.42, -0.403, 19.198], [-1.216, 3.619, 19.143], [-6.558, 0.538, 21.362], [-5.757, -3.516, 21.421], [-2.825, 5.455, 21.398], [-1.948, 1.3, 21.29], [-3.9, -1.087, 21.449], [-4.688, 2.965, 21.346]]}, "structure_relaxed_in_r2scan": {"lattice_angstrom": [[-1.538, 7.993, 0.0], [-6.153, -5.329, 0.0], [-1.015, -4.612, 38.617]], "species": ["La", "Cu", "Cu", "La", "Cu", "Cu", "Cu", "La", "La", "Si", "Si", "Si", "Si", "Si", "C", "C", "C", "C", "C", "C", "C", "Si", "Si", "Si", "Si", "Si", "Si", "Si", "C", "C", "C", "C", "C", "C", "C", "Si", "Si", "Si", "Si", "Si", "Si", "Si", "C", "C", "C", "C", "C", "C", "C", "Si", "Si", "Si", "Si", "Si", "Si", "Si", "C", "C", "C", "C", "C", "C", "C", "Si", "Si", "Si", "Si", "Si", "Si", "Si", "C", "C", "C", "C", "C", "C", "C", "Si", "Si", "Si", "Si", "Si", "Si", "Si", "C", "C", "C", "C", "C", "C", "C", "Si", "Si", "Si", "Si", "Si", "Si", "Si", "C", "C", "C", "C", "C", "C", "C", "Si", "Si", "Si", "Si", "Si", "Si", "Si", "C", "C", "C", "C", "C", "C", "C", "Si", "Si", "Si", "Si", "Si", "Si", "Si", "C", "C", "C", "C", "C", "C", "C", "Si", "Si", "Si", "Si", "Si", "Si", "Si", "Cu", "Cu", "Cu", "Si", "La", "La", "La", "Cu", "Cu", "La", "Cu", "Cu", "Cu", "Cu", "Cu", "Cu", "La", "La", "Cu", "Cu", "Cu", "Cu", "La", "La", "Cu", "Cu", "Cu", "Cu", "La", "La"], "cartesian_positions_angstrom": [[-6.367, 2.991, -15.372], [-2.078, 5.786, -15.19], [-1.43, 1.599, -15.028], [-5.574, -1.14, -14.986], [-2.923, -2.444, -15.07], [-3.827, 1.172, -14.809], [-1.955, -0.542, -13.887], [-3.213, 3.579, -13.063], [-7.091, 1.317, -12.545], [-4.031, 0.561, -12.379], [-4.624, -3.73, -12.351], [-3.095, -1.745, -12.221], [-1.587, 1.098, -12.229], [-6.42, -2.124, -12.204], [-4.597, 0.862, -10.484], [-6.157, 3.6, -10.456], [-3.076, 3.561, -10.412], [-3.063, -1.762, -10.329], [-1.519, 0.881, -10.337], [-6.183, -1.796, -10.35], [-1.526, 6.217, -10.291], [-3.071, 1.817, -9.793], [-4.572, 4.43, -9.78], [-4.629, -0.898, -9.768], [-6.128, 1.789, -9.769], [-1.579, 4.438, -9.763], [-1.514, -0.89, -9.732], [-6.151, -3.557, -9.716], [-3.082, 1.774, -7.882], [-4.618, 4.445, -7.874], [-4.624, -0.883, -7.878], [-6.127, 1.793, -7.883], [-1.539, -0.885, -7.846], [-6.147, -3.558, -7.845], [-1.539, 4.436, -7.857], [-6.158, 0.001, -7.246], [-3.08, 0.005, -7.241], [-4.609, -2.662, -7.237], [-4.601, 2.675, -7.236], [-1.543, 2.664, -7.237], [-3.076, 5.327, -7.235], [-7.687, 2.661, -7.233], [-4.614, -2.66, -5.343], [-6.153, 0.004, -5.348], [-3.078, 0.002, -5.344], [-4.612, 2.667, -5.341], [0.007, -0.003, -5.342], [-1.539, 2.661, -5.341], [-3.078, 5.329, -5.34], [-6.152, -3.552, -4.721], [-1.538, 4.441, -4.722], [-4.615, -0.885, -4.72], [-6.149, 1.776, -4.718], [-1.538, -0.888, -4.722], [-3.077, 1.777, -4.718], [-4.615, 4.443, -4.718], [-6.153, -3.553, -2.831], [-1.538, 4.441, -2.831], [-4.615, -0.888, -2.831], [-6.153, 1.776, -2.831], [-1.538, -0.888, -2.831], [-3.077, 1.776, -2.831], [-4.615, 4.441, -2.831], [-1.538, 0.888, -2.204], [-3.077, 3.553, -2.204], [-6.153, -1.776, -2.204], [-1.538, 6.217, -2.204], [-3.077, -1.776, -2.204], [-4.615, 0.888, -2.204], [-6.153, 3.553, -2.204], [-1.538, 0.888, -0.317], [-3.077, 3.553, -0.317], [-6.153, -1.776, -0.317], [-1.538, 6.217, -0.317], [-3.077, -1.776, -0.317], [-4.615, 0.888, -0.317], [-6.153, 3.553, -0.317], [-4.615, -2.664, 0.314], [-6.153, 0.0, 0.314], [-3.077, 0.0, 0.314], [-4.615, 2.664, 0.314], [0.0, 0.0, 0.314], [-1.538, 2.664, 0.314], [-3.077, 5.329, 0.314], [-4.615, -2.664, 2.206], [-6.153, 0.0, 2.206], [-3.077, 0.0, 2.206], [-4.615, 2.664, 2.206], [0.0, 0.0, 2.206], [-1.538, 2.664, 2.206], [-3.077, 5.329, 2.206], [-1.538, 0.888, 2.831], [-3.077, 3.553, 2.831], [-6.153, -1.776, 2.831], [-1.538, 6.217, 2.831], [-3.077, -1.776, 2.831], [-4.615, 0.888, 2.831], [-6.153, 3.553, 2.831], [-1.545, 0.894, 4.724], [-3.082, 3.55, 4.719], [-6.152, -1.776, 4.714], [-1.537, 6.222, 4.722], [-3.075, -1.778, 4.721], [-4.616, 0.893, 4.725], [-6.158, 3.557, 4.719], [-6.159, -3.55, 5.348], [-1.541, 4.437, 5.328], [-4.614, -0.886, 5.337], [-6.152, 1.788, 5.351], [-1.54, -0.881, 5.342], [-3.083, 1.78, 5.364], [-4.618, 4.435, 5.346], [-1.544, 4.434, 7.2], [-4.617, -0.883, 7.223], [-1.542, -0.877, 7.228], [-4.617, 4.434, 7.24], [-6.16, -3.549, 7.24], [-6.154, 1.797, 7.249], [-3.083, 1.781, 7.282], [-6.176, 0.008, 7.809], [-3.07, 5.336, 7.821], [-4.615, -2.663, 7.844], [-3.079, -0.008, 7.879], [-0.01, 0.007, 7.887], [-1.533, 2.676, 7.887], [-4.619, 2.672, 7.928], [-6.214, 0.018, 9.674], [-3.056, 5.348, 9.678], [-4.608, -2.653, 9.736], [-0.016, 0.014, 9.794], [-3.092, -0.021, 9.803], [-1.517, 2.679, 9.8], [-4.613, 2.679, 9.903], [-4.721, -0.863, 10.266], [-4.566, 4.543, 10.41], [-1.562, 4.469, 10.419], [-6.12, -3.544, 10.427], [-6.205, 1.743, 10.437], [-1.524, -0.919, 10.46], [-3.025, 1.746, 10.472], [-2.852, 5.317, 12.336], [-6.56, 0.379, 12.425], [-2.04, 1.497, 12.645], [-5.877, -3.451, 12.782], [-3.657, -0.983, 12.907], [-4.72, 2.85, 12.907], [-1.972, 7.478, 14.652], [-5.496, 0.632, 14.807], [-3.879, 5.138, 14.853], [-1.255, 3.649, 14.732], [-4.758, -3.285, 14.834], [-3.084, 1.145, 14.952], [-5.773, -3.542, 17.007], [-6.55, 0.494, 17.012], [-1.948, 1.356, 17.06], [-2.757, 5.394, 17.022], [-4.686, 2.944, 17.058], [-3.888, -1.1, 17.046], [-3.102, 1.148, 19.194], [-3.871, 5.174, 19.211], [-5.459, 0.713, 19.211], [-4.724, -3.276, 19.229], [-0.406, -0.409, 19.23], [-1.202, 3.616, 19.202], [-6.56, 0.545, 21.387], [-5.745, -3.527, 21.478], [-2.818, 5.473, 21.437], [-1.95, 1.331, 21.319], [-3.899, -1.11, 21.409], [-4.683, 2.979, 21.411]]}}], "notes_on_the_results": {"notes": ["the search could add or remove atoms at the chemical potentials given, as if from a reservoir, and the interface energy includes what that gained; had the two crystals been their only source, with pure elements left over, the same cells would give 1.53 J/m², or less if those elements reacted in turn"]}, "run_times": ["structure search with the learned potential PET-MAD, 3 runs (166 to 186 atoms): 724 to 856 s each on 16 vCPUs (AMD EPYC).", "r²SCAN relaxation in our DFT code, 3 runs (166 to 186 atoms): 129 to 263 s each on 16 vCPUs (AMD EPYC, Intel Xeon).", "r²SCAN single point in our DFT code (186 atoms): 1,244 s on 16 vCPUs (Intel Xeon).", "r²SCAN single point in our DFT code, 2 runs (166 to 170 atoms): 175 to 266 s each on 16 vCPUs (AMD EPYC, Intel Xeon)."]}